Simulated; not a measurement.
{"formula": "Hg2NiTeO6", "space_group": "R-3", "property": "Bader charges", "method": {"name": "r²SCAN+U (U = 2.4 eV on Ni), with Bader's analysis of the density", "program": "our DFT code", "known_error": "In our tests on over 100 crystals, our DFT code's and VASP's mean charges of an element differed by 0.01 e in the median, and by about 0.3 e at most, in perchlorates, where our DFT code's match a calculation with all the electrons."}, "notes": ["A Bader charge is not an oxidation state: in a salt it's usually smaller, and in an alloy it also counts how the atoms share the space.", "Our own script averages the atoms' charges, and gives any maximum of the density on a bond between two like atoms of a non-metal or metalloid to those atoms.", "The values leave out spin–orbit coupling.", "The remaining notes are on the crystal's structure and ground state.", "In our tests on oxides of divalent Mn or Ni, the gap in r²SCAN with a U was mostly too narrow, by up to 1.8 eV.", "r²SCAN+U can choose the wrong magnetic order, or give one to a crystal that really has none."], "structure": {"cell": {"a": 5.495, "c": 13.645}, "sites": [["Hg", "6c", 0, 0, 0.25], ["Ni", "3a", 0, 0, 0], ["Te", "3b", 0, 0, 0.5], ["O", "18f", 0.0171, 0.4135, 0.2481]], "relaxed_in": "r²SCAN+U (U = 2.4 eV on Ni)", "starting_structure": "a calculated one from the Alexandria database"}, "values": {"mean_charges_e": {"Hg": 1.12, "Ni": 1.42, "Te": 3.38, "O": -1.18}, "mean_basin_volumes_Å3": {"Hg": 16.8, "Ni": 8.8, "Te": 8.4, "O": 11.3}}, "ground_state": {"method": "r²SCAN+U", "program": "our DFT code", "energy_above_hull_meV_per_atom": 39, "magnetic_order": "antiferromagnetic"}, "run_times": {"this_property": ["Our DFT code, r²SCAN+U single point with Bader charges (20 atoms, 200 k-points, spin-polarised): 81 s on 16 vCPUs (Intel Xeon)."]}}